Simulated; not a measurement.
{"formula": "ZnMn2F6", "space_group": "P4_2/mnm", "property": "surface energy and band edges", "of": {"face": "(1 0 0)", "termination": "3 F, with ZnMn2 at 0.95 Å beneath it as cut"}, "method": {"name": "r²SCAN+U (U = 1.7 eV on Mn) on a slab, with HSE06 for the band edges that are marked so", "program": "dft", "known_error": "Magnets with a gap are untested, and on ten faces of other crystals ionisation energies were on average 0.8 eV too low in r²SCAN and 0.4 eV off in HSE06, and up to 1.7 and 1.1 too low. No slab in those tests had a U."}, "notes": ["The slab was started in the crystal's magnetic order, and no other was tried at the face.", "The moments are sizes, for each element's outermost atoms, however deep those lie. Each is within a sphere whose radius is about 0.4 of its atom's shortest bond, so a change in that bond at the face changes the value by that alone.", "The cut breaks 8.5 Mn–F (2.10 Å) and 4.2 Zn–F (2.03 Å) bonds per nm², for the two new faces together.", "With a U, the d or f electrons at a face may have several states, and no other was sought.", "The slab is bare and stoichiometric. A learned potential (PET-OMat) chose its cut and starting positions, from which r²SCAN+U relaxed it, with its middle held. A reconstruction may have been missed.", "The remaining notes are on the crystal's structure and ground state.", "In our tests on five chlorides and bromides, the gap in r²SCAN with a U was up to 1.5 eV too narrow. We have tested no fluoride, whose gap may be several eV too narrow.", "r²SCAN+U can choose the wrong magnetic order, or give one to a crystal that really has none."], "values": {"surface_energy_J_per_m2": 0.64, "ionisation_energy_eV": 7.24, "electron_affinity_eV": 3.87, "ionisation_energy_hse06_eV": 8.02, "electron_affinity_hse06_eV": 3.46, "gap_at_face_eV": 3.36, "tensile_surface_stress_averaged_over_directions_N_per_m": 0.7, "outer_atoms_move_out_from_slab_middle_A": {"F": 0.03}, "moment_within_spheres_of_topmost_atoms_μB": {"Mn": 4.13}, "their_moment_within_spheres_in_the_crystal_μB": {"Mn": 4.26}}, "structure": {"cell": {"a": 4.827, "c": 9.751}, "sites": [["Zn", "2a", 0, 0, 0], ["Mn", "4e", 0, 0, 0.3337], ["F", "4f", 0.2968, 0.2968, 0], ["F", "8j", 0.3077, 0.3077, 0.3392]], "relaxed_in": "r²SCAN+U (U = 1.7 eV on Mn)", "starting_structure": "a calculated one from the Alexandria database", "slab": {"atoms": 90, "thickness_A": 24.1, "surface_cell": {"a": 4.83, "b": 9.75, "gamma": 90.0}}}, "ground_state": {"method": "r²SCAN+U", "program": "dft", "energy_above_hull_meV_per_atom": 3, "magnetic_order": "antiferromagnetic"}, "run_times": {"this_property": ["The learned potential PET-OMat, first guess at the structure, which DFT may not use (18 atoms): 9 s on 4 vCPUs (AMD EPYC).", "The learned potential PET-OMat, screening and relaxations of candidate slabs, 4 runs: from 37 s (at most 96 atoms, 1 face) to 4.8 min (at most 96 atoms, 12 faces) on 16 vCPUs, summing to 8.3 min.", "r²SCAN+U relaxation in a fixed cell, 8 runs (spin-polarised, cell with vacuum): from 31 s (36 atoms, 16 k-points, 4 steps) to 2.8 min (108 atoms, 8 k-points, 4 steps) on 16 vCPUs (Intel Xeon), summing to 11 min.", "r²SCAN+U single point, 13 runs (spin-polarised): from 25 s (54 atoms, 6 k-points, cell with vacuum) to 5.2 min (108 atoms, 15 k-points, cell with vacuum) on 16 vCPUs, summing to 17 min.", "r²SCAN+U single point, 4 runs (spin-polarised): from 17 s (18 atoms, 75 k-points) to 63 s (36 atoms, 9 k-points, cell with vacuum) on 4 vCPUs (Intel Xeon), summing to 2.4 min.", "r²SCAN+U single point with band energies, 4 runs (spin-polarised, cell with vacuum): from 76 s (54 atoms, 25 k-points, bands at 24 k-points) to 9.2 min (90 atoms, 15 k-points, bands at 22 k-points) on 16 vCPUs (Intel Xeon), summing to 20 min.", "r²SCAN+U single point with band energies, 2 runs (18 atoms, bands at 1 k-point, spin-polarised): 13 s (32 k-points) and 18 s (75 k-points) on 4 vCPUs (Intel Xeon).", "HSE06 single point with band energies (18 atoms, 32 k-points, bands at 1 k-point, spin-polarised): 53 s on 16 vCPUs (AMD EPYC).", "HSE06 single point, 4 runs (spin-polarised, cell with vacuum): from 2.2 min (36 atoms, 9 k-points) to 6.4 min (72 atoms, 6 k-points) on 16 vCPUs (Intel Xeon), summing to 17 min.", "Together these used 20 vCPU-hours.", "These runs were for 4 cuts of its faces together."]}}